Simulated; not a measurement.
{"formula": "CaAu4Al8Si", "space_group": "P4mm", "property": "orbital make-up of the electronic states", "method": {"name": "r²SCAN, with Löwdin's projections of the states", "program": "our DFT code", "known_error": "In our tests on 61 crystals, our DFT code and VASP agreed within 0.05 eV on a centre and 1 point on a share nine times in ten, but another choice of orbitals often changes a share by 10 to 60% of itself, and typically moves a centre by 0.1 eV, or by 0.3 for an early metal's d and 0.7 for a metal's p."}, "notes": ["Our DFT code projects the states on free atoms' orbitals, made orthogonal by Löwdin's method, and our own script averages over energy, so counts and shares are approximate.", "A shell's centre is the mean energy of the middle 80% of its filled states, over all its element's atoms, and its marks are the means around their 10% and 90% points. Its count includes its share of the bonds, so a formally empty shell has one too.", "Energies are from the Fermi level, and states are counted down to −12 eV, or −17 for Al 3p and Si 3p. A shell may have gaps between its marks, so its centre is a mean and needn't be a level. Weight in a distant band can pull a mark far out, and the centre too.", "Densities of states are of both spins, and are converged to about 5%, except beside narrow peaks and in dips. Those at the Fermi level are averaged over about 0.1 eV, so beside a steep edge they take in its tail.", "The rest of the states lies in shells that aren't named, such as most elements' outer s, or in no orbital, as between the atoms. Most metals' empty p shells aren't projected on, so their neighbours' counts and shares take in part of that weight.", "The empty d shell of Ca is projected on for the shares, and not for the counts.", "The d shell of Ca is wide enough to take in part of the neighbours' states, so its weight at the Fermi level can be too high.", "These states are calculated without spin–orbit coupling, which would split Au 5d."], "structure": {"cell": {"a": 4.229, "c": 14.501}, "sites": [["Ca", "1a", 0, 0, 0], ["Au", "1a", 0, 0, 0.2881], ["Au", "1a", 0, 0, 0.7046], ["Au", "1b", 0.5, 0.5, 0.4966], ["Au", "1b", 0.5, 0.5, 0.9128], ["Al", "2c", 0.5, 0, 0.1878], ["Al", "2c", 0.5, 0, 0.3927], ["Al", "2c", 0.5, 0, 0.6021], ["Al", "2c", 0.5, 0, 0.809], ["Si", "1b", 0.5, 0.5, 0.0821]], "relaxed_in": "r²SCAN", "starting_structure": "a calculated one, made by putting other elements into a structure from the Materials Project or the Crystallography Open Database and relaxing it with the learned potential PET-OMat"}, "values": {"filled_shells": {"Au 5d": {"electrons_per_atom": 9.5, "centre_eV": -6.24, "lower_mark_eV": -7.3, "upper_mark_eV": -4.9}, "Al 3p": {"electrons_per_atom": 2.2, "centre_eV": -3.91, "lower_mark_eV": -8.4, "upper_mark_eV": -0.7}, "Si 3p": {"electrons_per_atom": 3.4, "centre_eV": -3.42, "lower_mark_eV": -6.7, "upper_mark_eV": -1.0}}, "states_at_the_fermi_level_per_eV_per_atom": 0.27, "mean_states_per_eV_per_atom_in_ranges_from_the_fermi_level": {"−1.5 to 0 eV": 0.33, "−0.3 to 0 eV": 0.29, "0 to 0.3 eV": 0.25, "0 to 1.5 eV": 0.2}, "shares_at_the_fermi_level_percent": {"Al 3p": 57, "Ca 3d": 8, "Si 3p": 7, "Au 5d": 5, "the rest": 23}, "states_at_the_fermi_level_per_eV_per_atom_of_its_element": {"Ca 3d": 0.28, "Au 5d": 0.052, "Al 3p": 0.27, "Si 3p": 0.26}}, "ground_state": {"method": "r²SCAN", "program": "our DFT code", "energy_above_hull_meV_per_atom": 13, "magnetic_order": "none"}, "notes_on_the_results": {"notes": ["Within 1.5 eV of the Fermi level the density of states, per eV and atom and averaged over about 0.1 eV, is highest (0.39) at −1.40 eV. Within 1.5 eV of the Fermi level it is lowest (0.086) at +1.20 eV.", "The remaining notes are on the crystal's structure and ground state.", "The crystal lies 13 meV per atom above another structure of this formula, one built by analogy with a form of SmAu₄Al₈Si, in space group I4/mmm."]}, "run_times": {"this_property": ["Our DFT code, r²SCAN single point with density of states, 2 runs (14 atoms, 243 k-points, 1,280-point k-mesh for the density of states): 32 to 64 s each on 16 vCPUs.", "Of these, the runs added for the analysis of the shells (methods run: r²SCAN) used 8.5 vCPU-minutes.", "Of these, the runs added for the analysis of the Fermi level (methods run: r²SCAN) used 17 vCPU-minutes.", "A calculation may also rest on runs that weren't added for it."]}}